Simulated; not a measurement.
{"fragment": "OH", "formula": "HO", "face": "IrAl(110)", "about": "Part of a network of reactions for the thermal atomic layer deposition of IrAl on itself. The slab was cut from the crystal at rev-vdW-DF2's lattice (a = 3.006 Å), and is 6.5 Å thick, with its lowest 50% of atoms held and Al and Ir outermost. In rev-vdW-DF2 it had the lowest surface energy, by only 1 to 3%, of 8 endings of 5 low-index faces that aren't polar, each in its smallest cell, at chemical potentials midway between those of the film's equilibria with its two neighbouring solids. In rev-vdW-DF2's tests of this slab with Cl, CO and an adatom, a finer k-mesh than the energies' moved an energy of adsorption by up to 0.04 eV (2.2%), a wider cell (where the site was the same) by 0.02 eV (1.0%), and more held layers by 0.08 eV (4.1%), where the percentages are of those energies' mean size.", "method": "Plane-wave PAW DFT. rev-vdW-DF2 made the structures and vibrations, from starts that learned potentials proposed, and r²SCAN+rVV10, optB88-vdW and RPBE are single points on those structures. optB88-vdW is close kin to rev-vdW-DF2, so their agreement shows little, and RPBE has no dispersion, so it binds large fragments too weakly. A star marks what is adsorbed. Each fragment is alone in its cell on a clean face, where a film that grows is crowded and rough. Energies are electronic, with no zero-point energy unless they say so. The slab is Al32Ir32, with its lowest 32 atoms held, in a cell of 1.02 nm² by 22.5 Å, with a dipole correction. Its k-mesh is 2×2 shifted for structures and 3×3 for energies, which are extrapolated from a Gaussian smearing of 0.2 eV. Each energy had a search for lower electronic states. rev-vdW-DF2's also tested for a magnet, and the other methods have spin only where it found one. Free molecules and solids were relaxed in rev-vdW-DF2 too, in cells and meshes of their own, and each method has one cutoff for them and the slab. Atoms count as bonded within 1.22 times the sum of their covalent radii plus 0.1 Å, and hollows of different stacking aren't told apart. Wavenumbers are with the slab held still, so by the reduced mass the stretch of a bond to one of its atoms is too low, by up to about half where that atom is much the lighter.", "search": "The learned potential PET-MAD relaxed 32 starts, which were made by docking it at random sites. It then tried 16 changes to the lowest. Another learned potential relaxed 48 more starts. DFT relaxed 2 of the proposed structures.", "known_errors": ["Against 9 binding energies of H, O and small molecules on Ru, Rh and Ir, derived from measurements, the mean absolute error was 0.33 eV (29% of the mean size) in rev-vdW-DF2, 0.49 (43%) in r²SCAN+rVV10, 0.33 (29%) in optB88-vdW and 0.29 (25%) in RPBE. In rev-vdW-DF2, all of them were too strong. RPBE's error is mostly that of NH₃ and two alkanes, which it binds too weakly or not at all. In rev-vdW-DF2, 7 differences between them of over 0.2 eV (0.61 on average) were 25% off, and 100% had the right sign. So rev-vdW-DF2 missed our pass mark (0.2 eV and 25%, with differences under 50% off and 85% right in sign). Trends between faces are barely tested. No measured case had a halogen, a precursor or a large ligand, or was on Mo or a compound.", "A random 75 early fragments were searched again, about three times as hard and from another seed. In rev-vdW-DF2 that found a state over 0.1 eV lower (3% of a mean formation energy) in 6 of them, by at most 0.8 eV. The larger ones among them had had about 50 to 65 starts on PET-MAD, where later ones have 112."], "formation_energy_eV": {"reaction": "H2O(g) → OH* + 0.5 H2(g)", "rev-vdW-DF2": -0.59, "r²SCAN+rVV10": -0.68, "optB88-vdW": -0.66, "RPBE": -0.07, "range": "0.61 eV, 122% of their mean size (0.09 eV without RPBE)", "signs": "agree"}, "in_rev-vdW-DF2": {"bonded": "O to 2 Al and 1 Ir", "bonds_to_the_slab_Å": {"O1–Al(s)": [2.0, 2.0], "O1–Ir(s)": [2.32]}, "own_bonds_Å": {"O1–H2": 0.98}, "bader_charge_e": -0.81, "bader_charges_e": {"O1": -1.39, "H2": 0.58}, "work_function_eV": {"clean": 5.22, "with_it": 4.71}, "d_band_centre_of_the_bonded_atoms_when_clean_eV": -1.69, "largest_move_of_a_slab_atom_Å": 0.17, "wavenumbers_cm-1": "193 217 367 518 741 3591", "poses_and_their_eV_above_it_on_the_structures_mesh": [["O to 2 Al and 1 Ir", 0.0], ["O to 1 Al and 1 Ir", 0.23]], "structure_Å": "O1 0.00 0.00 1.21; H2 -0.23 0.16 2.15; Al(s) 1.30 0.94 0.02; Al(s) -0.45 -1.54 0.02; Ir(s) -1.46 1.03 -0.28"}, "run_times": ["a search for a fragment's poses with the learned potential PET-MAD (66 atoms): 61 s on 16 vCPUs (AMD EPYC).", "relaxations with a learned potential, and not DFT (66 atoms): 4 s on one shared H100.", "rev-vdW-DF2 relaxation of a slab, 3 runs (64 to 66 atoms): 18 to 46 s each on 16 vCPUs (AMD EPYC, Intel Xeon).", "rev-vdW-DF2 single point on a slab, with a search for lower electronic states, 3 runs (64 to 66 atoms): 18 to 237 s each on 16 vCPUs (AMD EPYC).", "r²SCAN+rVV10 single point on a slab, with a search for lower electronic states, 2 runs (64 to 66 atoms): 67 to 93 s each on 16 vCPUs (AMD EPYC).", "optB88-vdW single point on a slab, with a search for lower electronic states, 2 runs (64 to 66 atoms): 24 to 79 s each on 16 vCPUs (AMD EPYC, Intel Xeon).", "RPBE single point on a slab, with a search for lower electronic states, 2 runs (64 to 66 atoms): 18 s each on 16 vCPUs (AMD EPYC).", "rev-vdW-DF2 force constants of an adsorbate by finite differences in the DFT code (66 atoms): 227 s on 16 vCPUs (Intel Xeon)."]}